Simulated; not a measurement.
{"formula": "C10H10N6", "space_group": "P-1", "property": "refractive index and optical absorption", "method": {"name": "r²SCAN+rVV10 by independent particles, moved to HSE06's gap, without excitons, local fields, phonons or spin–orbit coupling", "program": "dft", "known_error": "In our tests on three crystals of molecules or rare-gas atoms the refractive index was 6 to 9% too high, partly because their relaxed cells are denser than the measured ones."}, "notes": ["Local fields, which are strong in a molecule or a molecular ion, would lower the index most along its bonds, and can halve the birefringence.", "The onsets rest on HSE06's gap, which is too narrow in such crystals, and leave out excitons, which lower a real edge and so take back much of that error, or reverse it. In our two tests, that gap lay 0.3 and 0.4 eV above the measured edge of absorption.", "Coordinates of k are in the reciprocal axes of the conventional cell.", "The remaining notes are on the crystal's structure and ground state.", "In a crystal of molecules, the gap in r²SCAN+rVV10 was typically 35 to 45% narrower than by G₀W₀ in our tests."], "values": {"refractive_index_at_long_wavelengths": 1.73, "electronic_permittivity": 2.98, "refractive_index_at_589_nm": 1.76, "refractive_index_at_589_nm_by_polarisation": {"at 35° from c": 1.7, "at 6° from a": 1.73, "at 50° from b": 1.83}, "birefringence_at_long_wavelengths": 0.126, "birefringence_at_589_nm": 0.134, "abbe_number": 33, "onset_of_direct_absorption_at_1_per_μm_eV": 5.52, "onset_above_band_gap_eV": 0.01, "onset_of_direct_absorption_at_10_per_μm_eV": 5.57, "direct_absorption_at_589_nm_per_μm": 0, "efficiency_of_an_ideal_solar_cell_0.5_μm_thick_by_direct_absorption_percent": 0.0}, "structure": {"cell": {"a": 7.573, "b": 7.685, "c": 9.377, "alpha": 97.59, "beta": 101.68, "gamma": 109.63}, "sites": [["C", "2i", 0.0631, 0.3313, 0.3126], ["C", "2i", 0.0877, 0.3016, 0.0451], ["C", "2i", 0.1763, 0.9304, 0.3426], ["C", "2i", 0.2128, 0.4148, 0.9775], ["C", "2i", 0.2372, 0.1978, 0.4979], ["C", "2i", 0.2713, 0.0325, 0.4899], ["C", "2i", 0.282, 0.8916, 0.8175], ["C", "2i", 0.3355, 0.5728, 0.0916], ["C", "2i", 0.4166, 0.7076, 0.721], ["C", "2i", 0.4599, 0.8805, 0.8183], ["H", "2i", -0.0283, 0.1653, 1.0012], ["H", "2i", 0.1202, 0.4534, 0.4057], ["H", "2i", 0.1714, 0.7941, 0.2907], ["H", "2i", 0.2131, 0.3878, 0.8618], ["H", "2i", 0.2402, 1.0002, 0.869], ["H", "2i", 0.2783, 0.3194, 0.587], ["H", "2i", 0.3569, 0.9933, 0.5769], ["H", "2i", 0.4538, 0.6953, 0.085], ["H", "2i", 0.399, 0.0149, 0.1234], ["H", "2i", 0.5153, 0.6454, 0.6896], ["N", "2i", 0.0908, 0.0253, 0.2631], ["N", "2i", 0.1295, 0.188, 0.3602], ["N", "2i", 0.1463, 0.7317, 0.7239], ["N", "2i", 0.1376, 0.3936, 0.1898], ["N", "2i", 0.226, 0.6164, 0.6639], ["N", "2i", 0.2911, 0.5599, 0.2209]], "relaxed_in": "r²SCAN+rVV10", "starting_structure": "a measured one from the Crystallography Open Database"}, "ground_state": {"method": "r²SCAN+rVV10", "program": "dft", "energy_above_hull_meV_per_atom": 292, "magnetic_order": "none"}, "notes_on_the_results": {"notes": ["Every transition is moved up by 0.90 eV, which makes the least direct gap 5.52 eV, as in HSE06. That is also its band gap, to within 0.02 eV.", "The transition across r²SCAN+rVV10's least direct gap, at a point near k = (0.41, 0.06, 0.21), is weak: its Kane energy 2|p|²/m is 0.60 eV, as a mean over polarisations. The first transition at that point whose mean Kane energy is 1 eV or more lies 0.18 eV higher. But absorption is strong just above that gap, so the transition across the least direct gap doesn't describe the edge.", "Some polarisation reaches 1 per μm at 5.52 eV, and at 5.70 eV all of them do, a spread of 0.18 eV. The first polarisation lies at 44° from c and the last at 46° from c, 90° apart.", "Up to 13 eV, the mean ε₂, smoothed by 0.1 eV, has peaks of 4.0 at 6.5 eV and 3.1 at 8.1 eV.", "The remaining notes are on the crystal's structure and ground state.", "Its volume ends 7% smaller than in the measured structure from which it began. The calculation leaves out thermal and zero-point expansion."]}, "run_times": {"this_property": ["HSE06 single point with band energies (52 atoms, 18 k-points, bands at 9 k-points): 34 s on 16 vCPUs (Intel Xeon).", "r²SCAN+rVV10 single point with independent-particle optics (52 atoms, 48 k-points, 202 bands, k·p interpolation between the k-points): 37 s on 16 vCPUs (AMD EPYC).", "r²SCAN+rVV10 single point with independent-particle optics (52 atoms, 48 k-points, 1 k-point for the optics, 83 empty bands): 22 s on 16 vCPUs (AMD EPYC).", "Together these used 25 vCPU-minutes."]}}